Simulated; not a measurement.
{"formula": "KCrSe2", "space_group": "R-3m", "property": "lattice thermal conductivity", "of": {"temperature_K": 300}, "method": {"name": "the phonons' Boltzmann equation with three-phonon, four-phonon and isotope scattering but none by spins, and wave-like tunnelling between branches, on forces from r²SCAN", "program": "The DFT code, phono3py 4.13 and FourPhonon 1.3, with our own scripts for the force constants", "known_error": "In our test of r²SCAN near 300 K on 44 crystals that are bonded in three dimensions, it lay typically 13% above single crystals' measured values and 50% above polycrystals', and one in ten was off by a factor of 2. None of those was a metal or a magnet, or held hydrogen."}, "notes": ["The crystal is taken as perfectly ordered, and any mixing of its elements on one kind of site, as in a solid solution, would usually lower the conductivity, and greatly if their masses differ widely.", "The conductivity is a mean over directions, for the perfect lattice as it is at 0 K, whether or not that survives to this temperature.", "The force constants were fitted to the forces in 108 randomly displaced supercells, with Born charges found by perturbation theory with PBEsol+U, on the crystal as relaxed in that, with a U of 2.8 eV on Cr.", "The forces are those of the ferromagnetic state that was calculated, at 0 K. Heat that the spins carry is left out, and so is their scattering of phonons. That scattering would lower the lattice's part, above all where the spins are disordered. In our test at 300 K, MnF₂, MnO and MnTe, and NiO and Fe₂O₃ with a U, came out at 0.7 to 1.4 times their measured conductivities, but Cr₂O₃ at 3.4 times.", "The strongest bonds set the cubic forces' share, which says little of a loosely held atom.", "The carriers' medians are weighted by the heat that each mode carries, and that of the free path needn't be the product of the other two. These medians follow whichever modes still carry the heat, so more scattering can raise them.", "Branches are counted from the lowest at each wavevector.", "The phonons' mesh has 3,969 wavevectors, and a listed mode's share of the heat is that of all its equivalent wavevectors together. The modes nearest Γ also stand for the longer waves that the mesh misses, so their shares, and those of the lowest frequencies, depend on the mesh.", "Tunnelling between branches is in the conductivity, and is left out of the shares of the heat and of the medians.", "The grains' walls are taken to scatter every phonon. The values by axis within one grain include tunnelling.", "The heat capacity and the diffusivity too are the vibrations' alone.", "Wavevectors q are in the reciprocal axes of the conventional cell.", "The remaining notes are on the crystal's structure and ground state.", "r²SCAN can choose the wrong magnetic order, or give one to a crystal that really has none."], "caution": "The crystal's structure or ground state is in some doubt; see the notes after the results.", "structure": {"cell": {"a": 3.835, "c": 22.163}, "sites": [["K", "3a", 0, 0, 0], ["Cr", "3b", 0, 0, 0.5], ["Se", "6c", 0, 0, 0.2269]], "relaxed_in": "r²SCAN", "starting_structure": "a calculated one from the Alexandria database"}, "values": {"conductivity_W_per_m_K": 6.6, "conductivity_by_axis_W_per_m_K": {"a": 7.8, "b": 7.8, "c": 4.1}, "isotopically_pure_conductivity_W_per_m_K": 6.9, "conductivity_in_100_nm_grains_W_per_m_K": 5.3, "conductivity_by_axis_within_one_100_nm_grain_W_per_m_K": {"a": 6.3, "b": 6.3, "c": 3.3}, "frequency_below_which_heat_is_carried_in_100_nm_grains_cm-1": {"50%": 93, "90%": 149}, "percent_of_heat_by_the_lowest_three_branches_in_100_nm_grains": 67, "lattice_thermal_diffusivity_mm2_per_s": 4.0, "isochoric_heat_capacity_MJ_per_m3_K": 1.67, "heat_carriers": {"median_free_path_nm": 17, "median_speed_km_per_s": 2.2, "median_lifetime_ps": 7.3, "percent_of_heat_capacity_that_carries_half_the_heat": 7.0}, "frequency_below_which_heat_is_carried_cm-1": {"50%": 87, "90%": 145}, "percent_of_heat_by_frequency_cm-1": {"0 to 20": 6, "20 to 40": 10, "40 to 60": 10, "60 to 80": 17, "80 to 100": 21, "100 to 120": 12, "120 to 140": 11, "140 to 160": 6, "160 to 180": 2, "over 180": 4}, "percent_of_heat_by_branch": {"1": 22, "2": 27, "3": 23, "4": 8, "5": 8, "6": 5, "7 to 12": 7}, "modes_that_carry_the_most_heat": [{"branch": 3, "at": "q = (1/21, 0, 0)", "equivalent_wavevectors": 6, "frequency_cm-1": 23, "speed_km_per_s": 4.9, "lifetime_ps": 41, "percent_of_heat": 1.9}, {"branch": 1, "at": "q = (0, 1/21, 1/3)", "equivalent_wavevectors": 6, "frequency_cm-1": 19, "speed_km_per_s": 2.9, "lifetime_ps": 110, "percent_of_heat": 1.5}, {"branch": 2, "at": "q = (1/21, 0, 0)", "equivalent_wavevectors": 6, "frequency_cm-1": 14, "speed_km_per_s": 3.1, "lifetime_ps": 74, "percent_of_heat": 1.3}, {"branch": 2, "at": "q = (1/21, 0, 1/3)", "equivalent_wavevectors": 6, "frequency_cm-1": 18, "speed_km_per_s": 2.7, "lifetime_ps": 100, "percent_of_heat": 1.3}, {"branch": 3, "at": "q = (0, 0, 1/3)", "equivalent_wavevectors": 2, "frequency_cm-1": 22, "speed_km_per_s": 4.3, "lifetime_ps": 55, "percent_of_heat": 0.8}, {"branch": 1, "at": "q = (1/21, 0, 1/3)", "equivalent_wavevectors": 6, "frequency_cm-1": 15, "speed_km_per_s": 2.2, "lifetime_ps": 82, "percent_of_heat": 0.7}, {"branch": 3, "at": "q = (2/21, 1/21, 0)", "equivalent_wavevectors": 12, "frequency_cm-1": 59, "speed_km_per_s": 4.5, "lifetime_ps": 13, "percent_of_heat": 0.7}, {"branch": 3, "at": "q = (1/21, 1/21, 0)", "equivalent_wavevectors": 6, "frequency_cm-1": 39, "speed_km_per_s": 4.6, "lifetime_ps": 19, "percent_of_heat": 0.6}], "heat_capacity_weighted_anharmonic_linewidth_percent_of_frequency": 1.0, "cubic_forces_at_classical_thermal_displacements_percent_of_harmonic": 19, "four_phonon_percent_of_heat_carrying_phonons_scattering": 12, "tunnelling_percent_of_conductivity": 2}, "ground_state": {"method": "r²SCAN", "program": "dft", "energy_above_hull_meV_per_atom": 0, "magnetic_order": "ferromagnetic", "kind_of_order_is_decided_in_this_method": false}, "notes_on_the_results": {"notes": ["The conductivity would be 18% higher without four-phonon scattering, and 7% lower in the relaxation-time approximation.", "Our own correction for the longest sound waves, which phono3py's mesh samples poorly, gives 4% of the conductivity.", "By the fitted force constants, the lowest optical mode at Γ is 107 cm⁻¹, moving the atoms mostly perpendicular to c, with 84% of its kinetic energy on K; and the lowest mode of the waves that double the cell, at q = (0, 0, 3/2), is 44 cm⁻¹, moving the atoms mostly perpendicular to c, with 73% of its kinetic energy on Se and 27% on Cr. A mode can be low because its atoms are heavy, so these shares needn't show which atom is held most loosely.", "A separate calculation of its harmonic spectrum, by frozen waves, found no imaginary mode at its own wavevectors.", "The remaining notes are on the crystal's structure and ground state.", "The magnetic order is undecided, since the lowest states are too close to rank with confidence.", "The gap depends on the order: in r²SCAN and on the same k-points, another state, with opposed spins and no net moment, has a gap that is 0.13 eV wider.", "Without a U, the gap in r²SCAN of a compound with moments on an open d shell can be several times too narrow."]}, "run_times": {"this_property": ["Drawing of randomly displaced supercells: 1 s on 4 vCPUs (AMD EPYC).", "r²SCAN single point, 90 runs (spin-polarised): from 12 s (24 atoms, 12 k-points) to 1.8 min (32 atoms, 3×3×3 k-mesh) on 16 vCPUs (Intel Xeon), summing to 40 min.", "r²SCAN single point, 22 runs (spin-polarised): from 29 s (20 atoms, 12 k-points) to 62 s (20 atoms, 15 k-points) on 4 vCPUs (Intel Xeon), summing to 14 min.", "PBEsol+U single point, 2 runs (4 atoms, spin-polarised): 5 s (100 k-points) and 9 s (400 k-points) on 4 vCPUs (Intel Xeon).", "PBEsol+U relaxation (4 atoms, 242 k-points, spin-polarised, 5 steps): 12 s on 4 vCPUs (Intel Xeon).", "PBEsol+U single point with band energies, 5 runs (4 atoms, 400 k-points, spin-polarised): from 8 s (bands at 11 k-points) to 16 s (bands at 155 k-points) on 4 vCPUs (Intel Xeon), summing to 56 s.", "PBEsol+U DFPT permittivity and Born charges with their ground state (4 atoms, 256 k-points, further k-points of its own for the field's response, spin-polarised): 41 s on 4 vCPUs (Intel Xeon).", "phono3py and FourPhonon, phonon Boltzmann transport with three-phonon scattering and randomly sampled four-phonon processes, after a fit of force constants to given forces (4 atoms, 3,969 three-phonon q-points): 3.8 min on 16 vCPUs (Intel Xeon).", "Together these used 13 vCPU-hours."]}}